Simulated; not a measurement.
{"material": "amorphous Al₀.₈Ga₀.₂O₁.₅ on Si", "family": "amorphous insulators on silicon, germanium and other cubic channels", "design": {"channel": "Si", "host": "Al", "guest": "Ga", "share": 0.2, "nitrogen": 0}, "what": "band alignment of amorphous Al₀.₈Ga₀.₂O₁.₅ and Si(001), as the mean of 10 stacks", "method": "A stack is periodic, with two abrupt interfaces on Si(001), and has no native oxide, interlayer or hydrogen. No fixed charge is added. The insulator has just enough extra anions to take the electrons of the faces' cut bonds. The insulator was melted and quenched between the faces by the learned potential PET-MAD, with every mass set to 25 u, under restraints that keep the channel whole, its back bonds free of anions, the anions apart and the film unpolarised. Then r²SCAN relaxed it for up to about eight steps at one k-point, with the channel's inner planes held, and lined up the two sides by the potentials at their atoms. The insulator's edges are medians over 6 cells of the glass alone, which PET-MAD quenched and r²SCAN relaxed. They are from PBE0 with 1/ε∞ of exact exchange, in one snapshot of PET-MAD's zero-point and 300 K vibrations. The channel's edges are HSE06's at r²SCAN's lattice, with the valence edge raised as spin–orbit coupling raises r²SCAN's. The code is our DFT code, but for the channel's lattice and spin–orbit shift and the glass's ε∞, which are VASP's. VASP is version 6.6.1, in our patched build r9 for the channel, and our patched build r10 for the permittivity. Stacks and cells of the glass are tested by their structures, with limits of our own, and those that fail are left out of the means. A stack fails if no chain of bonds leads through its insulator, if it holds a molecule of N₂, or if it partly crystallised. A cell of the glass fails for either of the last two reasons, and also counts as partly crystallised if neighbouring cations' bond-order vectors q₆ overlap by over 0.5 on average. One with a bond between two anions is also run in r²SCAN on 2×2×2 k-points, and fails unless it has a gap of at least 0.5 eV there. Any that fail several tests are counted under only one. The method's own check against measurements was made without these tests. PET-MAD gives forces in two ways, as the gradient of its energy and by a quicker direct prediction, which needn't agree with it. The glass alone was quenched with the gradient. The stacks, and the glasses in the method's own check against measurements, were quenched with the direct forces. On average, the middles of the stacks' films are 95% as dense as the glass. In 1 of the 10 stacks that count, the potential bends inside the channel as if that had lost electrons to the film. The optical permittivity is from r²SCAN in VASP.", "check_against_measurements": {"summary": "This method failed its check, against internal photoemission from one group on 12 channels and photoemission from seven groups on silicon. Between channels, a change in the insulator's conduction edge over the channel's valence edge was 0.68 eV off (root mean square), where 0.5 was allowed and predicting no change gives 0.70. A change of insulator was 0.69 eV off for electrons, against 0.64, and 0.87 for holes, against 0.92. Without silica, both were about twice as far off as predicting no change. Against internal photoemission, the conduction edges of insulators other than silica lay 0.5 eV too low on silicon, on average, and 0.5 eV too high on germanium. Barriers for holes were 0.7 eV too high on average, and Al₂O₃'s and HfO₂'s on silicon 0.9 to 2.3 eV too high. Nine of the alloy channels weren't compared, SiGe among them. The channel's gap, which the barrier for electrons subtracts, is unchecked, as are the density, the permittivity and the bonds.", "properties": {}}, "caveats": ["The potential feels no long-range field, and it sets where the ions near the interface end up, and so the interface's dipole. Melting eight pairs again in r²SCAN moved their mean barriers by up to 0.7 eV, and the standard errors leave that out.", "A stack has a gap if r²SCAN gives it over 0.3 eV at its one k-point. The others are averaged in, and the mean is unsound if they are the majority.", "By our own rule, a cell is partly crystallised if its cations' strongest Bragg peak is over half a perfect crystal's. Glassy ones have 0.15 to 0.4 of it, and some lie between.", "The hybrid's gaps of these glasses can miss those of real films by about 2 eV either way. Silica's is 9.9 eV against a measured 8.9 (Afanas'ev and Stesmans, 2000)."], "why_null": "On silicon, melts by this potential put the conduction edges of Al₂O₃, AlN and ZrO₂ 0.9 to 1.7 eV below those from internal photoemission, so such melts' barriers are left null where the cations are mostly Al or mostly Zr.", "against_photoemission": "This very pair wasn't compared. In the check's Al₂O₃ on Si, the insulator's conduction edge over the channel's valence edge is 1.37 eV below the median of 4 series of measurements (whose values span 0.6 eV), and the barrier for holes is 1.87 eV above the median of 6 series of measurements (whose values span 1.0 eV). This design may miss by another amount.", "percent_of_stacks_with_a_gap": 70.0, "channel_gap_ev": 1.117, "values": {"electron_barrier_ev": null, "hole_barrier_ev": null, "insulator_gap_ev": 6.476, "density_g_cm3": 3.468, "optical_permittivity": 2.853}, "standard_errors_of_sampling": {"electron_barrier_ev": null, "hole_barrier_ev": null, "insulator_gap_ev": 0.104, "density_g_cm3": 0.068, "optical_permittivity": 0.041}, "standard_deviation_between_stacks_ev": 0.502, "with_the_glass_edges_from": {"r2scan": {"electron_barrier_ev": null, "hole_barrier_ev": null}, "hse06": {"electron_barrier_ev": null, "hole_barrier_ev": null}, "dielectric_dependent_pbe0_at_rest": {"electron_barrier_ev": null, "hole_barrier_ev": null}}, "tests_of_the_structures": {"stacks": {"calculated": 10, "passed": 10}, "cells_of_the_glass": {"calculated": 6, "passed": 6}}, "definitions": "The barrier for holes is the channel's valence edge less the insulator's, and that for electrons is the insulator's conduction edge less the channel's. By our own rule, the glass's valence edge passes over one filled level for every 20 anions, which in oxides usually puts it 0.2 to 0.7 eV under the highest, and with nitrogen can put it further. Its conduction edge passes over up to as many empty levels that are spread over fewer than ten atoms.", "run_times": ["r²SCAN and HSE06 on the channel's crystal in our DFT code (8 atoms): 26 s on 16 vCPUs (Intel Xeon).", "melt and quench of the insulator on the channel with PET-MAD, 10 runs (239 atoms): 828 to 1,160 s each on 16 vCPUs (AMD EPYC, Intel Xeon).", "r²SCAN relaxation of the stack in our DFT code, 10 runs (239 atoms): 98 to 275 s each on 16 vCPUs (AMD EPYC, Intel Xeon).", "melt, quench and vibrations of the glass with PET-MAD, on its energy's gradient, 6 runs (125 atoms): 4,374 to 4,922 s each on 4 vCPUs (AMD EPYC).", "r²SCAN relaxation of the glass in our DFT code, 6 runs (125 atoms): 120 to 239 s each on 16 vCPUs (AMD EPYC, Intel Xeon).", "levels of the glass in our DFT code, once with HSE06 and twice with dielectric-dependent PBE0, 6 runs (125 atoms): 197 to 391 s each on 16 vCPUs (AMD EPYC, Intel Xeon)."]}